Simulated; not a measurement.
{"formula": "LiBaZr2F11", "space_group": "I4/m", "property": "elastic stiffness", "method": {"name": "r²SCAN, from the stresses under strains of about 1% with the atoms relaxed, at 0 K", "program": "dft", "known_error": "In our tests of r²SCAN on semiconductors and insulators without moments, the bulk modulus was typically 6% from the measured one (167 crystals), and the shear modulus 4%, mostly too high (57)."}, "notes": ["The constants are the independent ones, in Voigt's notation, with x along a and y in the plane of a and b.", "The first three moduli are a polycrystal's, as Hill's means of Reuss's and Voigt's bounds, and they give the sound speeds and the Debye temperature. The hydrostatic bulk modulus is a single crystal's, in the limit of zero pressure. The minimum conductivity is Cahill's estimate of what vibrations alone would carry in the same solid fully disordered, at high temperature, and isn't the crystal's.", "An elastically stable crystal can still have unstable vibrations.", "The remaining notes are on the crystal's structure and ground state.", "The gap of a halide in r²SCAN is typically 25 to 35% too narrow, by our tests."], "structure": {"cell": {"a": 8.182, "c": 11.259}, "sites": [["Li", "4d", 0, 0.5, 0.25], ["Ba", "4e", 0, 0, 0.1943], ["Zr", "8h", 0.2145, 0.3618, 0], ["F", "4c", 0, 0.5, 0], ["F", "8h", 0.118, 0.8116, 0], ["F", "16i", 0.0726, 0.2062, 0.3951], ["F", "16i", 0.1104, 0.3246, 0.1642]], "relaxed_in": "r²SCAN", "starting_structure": "a measured one from the Crystallography Open Database"}, "values": {"bulk_modulus_GPa": 65.4, "shear_modulus_GPa": 32.4, "young_modulus_GPa": 83.3, "poisson_ratio": 0.29, "elastically_stable": true, "elastic_constants_GPa": {"C11": 136, "C12": 23.0, "C13": 39.3, "C33": 114, "C44": 21.1, "C66": 45.9, "C16": -28.1}, "density_g_per_cm3": 4.72, "hydrostatic_bulk_modulus_GPa": 65.4, "bulk_modulus_bounds_GPa": [65.4, 65.4], "shear_modulus_bounds_GPa": [28.1, 36.6], "universal_anisotropy_index": 1.5, "bulk_over_shear_modulus": 2.02, "young_moduli_along_x_y_z_GPa": [98.3, 98.3, 94.8], "linear_compressibilities_along_x_y_z_per_TPa": [4.98, 4.98, 5.32], "longitudinal_sound_speed_km_per_s": 4.8, "transverse_sound_speed_km_per_s": 2.62, "mean_sound_speed_km_per_s": 2.92, "debye_temperature_K": 374, "minimum_lattice_thermal_conductivity_W_per_m_K": 1.0}, "ground_state": {"method": "r²SCAN", "program": "dft", "energy_above_hull_meV_per_atom": 0, "magnetic_order": "none"}, "run_times": {"this_property": ["r²SCAN relaxation in a fixed cell for the elastic constants, 5 runs (30 atoms, 4×4×4 k-mesh): from 14 s (4 steps) to 35 s (5 steps) on 16 vCPUs (AMD EPYC), summing to 2.2 min."]}}